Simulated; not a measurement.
{"formula": "BaSrSnBr6", "space_group": "P4_2nm", "property": "relaxed structure and formation energy", "method": {"name": "r²SCAN+rVV10", "program": "dft"}, "notes": ["A learned potential took the relaxation's first steps, and DFT finished it. No distortion of lower symmetry was looked for, except any that an order of spins or orbitals brings, so the crystal may be unstable against one.", "The values with spin–orbit coupling rest on a further run, with no atom moved. All the others leave it out.", "The hull is built from a list of measured and predicted phases of these elements, in the same method. Most of those were relaxed by a learned potential and then loosely by DFT, which in a few left the potential's cell as it was.", "A label such as Br1 counts that element's sites, in the structure's order.", "Our list of phases has no other structure of this formula, so none was compared.", "The gap of a halide in r²SCAN+rVV10 is typically 25 to 35% too narrow, by our tests.", "With spin–orbit coupling a gap in r²SCAN+rVV10 is usually too narrow, so it needn't be nearer the real one than the gap without."], "values": {"formation_energy_eV_per_atom": -1.842, "energy_above_hull_meV_per_atom": 98, "cohesive_energy_eV_per_atom": 3.68, "band_gap_eV": 3.7, "gap_is_direct": true, "least_direct_gap_eV": 3.7, "density_g_per_cm3": 3.83, "volume_Å3_per_atom": 39.69, "magnetic_order": "none", "formation_energy_with_spin_orbit_eV_per_atom": -1.835, "band_gap_with_spin_orbit_eV": 3.54, "least_direct_gap_with_spin_orbit_eV": 3.54, "dimensions_of_bonding": 3, "is_polar": true, "nearest_neighbours_Å": {"Sn–Br": 2.97, "Sr–Br": 3.03, "Ba–Br": 3.16}, "neighbours": {"Ba": "6 Br (2 at 3.16, 2 at 3.20 and 2 at 3.21 Å) [BaBr₆ octahedron, angles 78 to 101°]", "Sr": "6 Br (2 at 3.03, 2 at 3.04 and 2 at 3.05 Å) [SrBr₆ octahedron, angles 76 to 99°]", "Sn": "6 Br (4 at 2.97 and 2 at 2.98 Å) [SnBr₆ octahedron, angles 78 to 98°]", "Br1": "1 Sn at 2.98 Å, 1 Sr at 3.04 Å and 1 Ba at 3.16 Å", "Br2": "1 Sn at 2.97 Å, 1 Sr at 3.03 Å and 1 Ba at 3.20 Å", "Br3": "1 Sn at 2.97 Å, 1 Sr at 3.05 Å and 1 Ba at 3.21 Å"}, "lowest_mixture_of_other_formulas": [{"formula": "Ba2SrBr6", "space_group": "P-62m", "share_of_atoms": 0.5, "formation_energy_eV_per_atom": -2.517, "structure_is_by_analogy": true}, {"formula": "SnBr2", "space_group": "Pnma", "share_of_atoms": 0.333, "formation_energy_eV_per_atom": -0.832, "structure_is_from": "the Materials Project"}, {"formula": "SrBr2", "space_group": "P4/n", "share_of_atoms": 0.167, "formation_energy_eV_per_atom": -2.424, "structure_is_from": "the Materials Project"}], "energy_above_that_mixture_meV_per_atom": 98}, "structure": {"cell": {"a": 7.124, "c": 14.078}, "sites": [["Ba", "2a", 0, 0, 0], ["Sr", "2a", 0, 0, 0.3334], ["Sn", "2a", 0, 0, 0.6674], ["Br", "4c", 0.1861, 0.1861, 0.5031], ["Br", "4c", 0.1992, 0.1992, 0.8231], ["Br", "4c", 0.2049, 0.2049, 0.1744]], "relaxed_in": "r²SCAN+rVV10", "before_relaxation": {"source": "a calculated one from the Alexandria database", "space_group": "P4_2nm", "cell": {"a": 7.252, "c": 14.258}, "sites": [["Ba", "2a", 0, 0, 0], ["Sr", "2a", 0, 0, 0.3335], ["Sn", "2a", 0, 0, 0.6675], ["Br", "4c", 0.1851, 0.1851, 0.5032], ["Br", "4c", 0.1989, 0.1989, 0.8233], ["Br", "4c", 0.2042, 0.2042, 0.1746]]}}, "notes_on_the_results": {"notes": ["Through its 6 Br, Ba shares edges with 1 Sr and 1 Sn, and corners with 4 Sr and 4 Sn. Through its 6 Br, Sr shares edges with 1 Ba and 1 Sn, and corners with 4 Ba and 4 Sn. Through its 6 Br, Sn shares edges with 1 Ba and 1 Sr, and corners with 4 Ba and 4 Sr.", "The formation energy is relative to bcc Ba, fcc Sr (ferromagnetic in r²SCAN+rVV10, unlike the real metal; the moments lower that metal by about 8 meV per Sr atom), grey Sn and solid Br₂.", "No moments survive from a start with parallel spins.", "The band gap is direct, at R."], "on_the_method": {"known_error": "On compounds with a large volume per atom in our tests, it missed measured formation enthalpies by 0.06 eV per atom and volumes by 1.7% on average. Its competing phases and elements may have used any of our builds. Put on one zero, their energies agreed within 0.13 meV per atom in nine of ten, but about one magnetic run in fifty ended in another state."}}, "run_times": {"relaxation_and_ground_state": ["The learned potential PET-MAD, first guess at the structure, which DFT may not use (18 atoms): 11 s on 4 vCPUs (AMD EPYC).", "r²SCAN+rVV10 single point, 2 runs (18 atoms): 6 s (8 k-points) and 13 s (16 k-points, spin-polarised) on 4 vCPUs (AMD EPYC).", "r²SCAN+rVV10 relaxation, 2 runs (18 atoms): 13 s (64 k-points, 2 steps) and 15 s (16 k-points, 5 steps) on 16 vCPUs (Intel Xeon).", "r²SCAN+rVV10 single point with band energies, 2 runs (18 atoms, 16 k-points): 10 s (bands at 11 k-points) and 14 s (bands at 15 k-points) on 16 vCPUs.", "r²SCAN+rVV10 single point with band energies, 2 runs (18 atoms, 16 k-points): 10 s (bands at 5 k-points) and 11 s (bands at 7 k-points) on 4 vCPUs (AMD EPYC).", "r²SCAN+rVV10+SOC single point with band energies, 2 runs (18 atoms, 8 k-points): 12 s (with a search for the band edges over many further k-points) and 13 s (bands at 11 k-points) on 16 vCPUs (AMD EPYC).", "Together these used 24 vCPU-minutes."]}}